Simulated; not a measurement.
{"material": "amorphous SiO₂/largely crystalline HfO₂ with an oxide layer of 50% La and 50% U", "family": "dipole layers between amorphous silica and largely crystalline hafnia", "design": {"dopant": "U", "codopant": "La", "share": 50}, "added_cations_1e14_per_cm2": {"La": 3.63, "U": 3.63}, "method": "Learned potentials made this structure. NEP89 quenched the two films, and PET-MAD relaxed them, and then, with every mass set to 25 u, melted the middle of the stack at 5000 K, held it at 3200 K for 4.5 ps, cooled it to 1400 K in 9 ps and then to 100 K, and relaxed it. r²SCAN at 500 eV (PAW, Γ point, dipole correction) then relaxed it for up to 12 steps, towards 0.12 eV/Å. Atoms tagged 0 stayed where the potentials put them, and those tagged 2 moved as one body. The undoped stacks' and crystalline oxides' values were calculated beforehand in the DFT code, with the same PAW files. A threshold shift is the vacuum step of a blank, which is the same stack with a layer of HfO₂, less this stack's.", "check_against_measurements": "This method missed its check: for six elements, differences between mean shifts were 0.32 V off, where 0.25 was allowed and predicting no change gives 0.44. That supports a large change's direction, and not its size. The other quantities are unchecked. No measured shift was compared for U.", "limits": "There is no silicon channel, gate metal or fixed charge, and the layer was put at the interface by hand. The potentials have no explicit long-range electrostatics. PET-MAD's energies favour large dipoles more than r²SCAN's do, so it probably exaggerates differences between layers. The slab's free faces can set its gap. The melt's height is fixed by an assumed volume for each oxide, which the added thickness mostly repeats.", "note": "This is one small glass. Its step scatters from glass to glass by 0.6 to 1.2 V, depending on the layer, so only the mean of many is a prediction. A state's shares are as the DFT code divides it among the atoms, and another division would give other shares.", "zero_of_the_shifts": "The blank only adds HfO₂ to HfO₂, which should shift nothing, yet its vacuum step lies 0.26 ± 0.05 V from that of the stack with no layer, for an unknown cause. So the zero of these shifts is unsure by about that much, and those from the blank were mostly more negative than the measured ones.", "threshold_shift_of_all_cells_V": {"mean": -0.339, "standard_error": 0.064, "cells": 125, "mean_from_the_stack_with_no_layer": -0.081}, "r2SCAN": {"vacuum_step_hafnia_less_silica_eV": -0.976, "slab_gap_eV": 1.629, "highest_filled_state_shares": {"Si": 0.0, "O": 0.77, "Hf": 0.01, "U": 0.2, "La": 0.02}, "lowest_empty_state_shares": {"Si": 0.0, "O": 0.1, "Hf": 0.0, "U": 0.9, "La": 0.0}, "threshold_shift_V": -0.552, "largest_force_left_eV_per_angstrom": 0.074, "dopants": {"La": {"effective_coordination_number": 5.78, "oxygen_bond_angstrom": 2.424, "share_of_its_oxygens_on_Si": 0.29, "share_of_its_oxygens_on_Hf": 0.48}, "U": {"effective_coordination_number": 4.21, "oxygen_bond_angstrom": 1.998, "share_of_its_oxygens_on_Si": 0.18, "share_of_its_oxygens_on_Hf": 0.35}}, "Si_O_Si_bridges": 45, "oxygens_on_one_Si": 6, "O_O_bonds": 0}, "structure_from_the_learned_potentials": {"cell_angstrom": [10.5, 10.5, 30.0], "elements": "Si O O O O O O O O O Si O Si O O Si Si Si O O O O Si O O O O O Si O O Si O O O Si Si O O O O O O O O Si O Si O O Si Si Si O Si Si Si Si O O Si O O Si O O O Si O O Si O O O Hf Hf Hf O O Hf Hf O O O O Hf O O O Hf O O Hf O O O Hf O O Hf Hf Hf O Hf O O O O Hf O Hf O O O Hf Hf O O O O Hf O Hf O Hf O O O O Hf O O O O O O O Hf O O O O Hf Hf O O O O U O O O La O La O O U U U O O O La O O O O La O", "tags": "10111111100010110000100100100100111111000100100010111111100011001100011121121111111122221112121212122121122122222111212221212212122211211121122211111111111111111111111111", "positions_angstrom": [[6.464, 4.176, 11.51], [1.604, 3.578, 8.592], [9.117, 1.598, 9.544], [3.164, 3.544, 10.687], [9.569, 6.628, 12.179], [8.091, 9.729, 9.844], [7.085, 0.327, 12.103], [5.774, 4.708, 10.147], [5.533, 9.455, 10.516], [5.848, 6.997, 8.955], [1.526, 3.075, 7.059], [8.261, 9.441, 5.328], [7.965, 1.69, 12.37], [1.726, 1.472, 6.994], [0.471, 4.665, 13.465], [0.351, 6.253, 13.139], [8.939, 3.014, 5.974], [4.393, 4.19, 7.001], [9.164, 0.213, 7.451], [5.529, 4.785, 5.943], [4.572, 1.377, 10.367], [5.599, 0.946, 6.156], [9.341, 0.075, 5.833], [0.162, 6.786, 14.652], [7.541, 5.536, 7.512], [2.897, 3.779, 6.395], [5.229, 3.368, 12.23], [0.413, 10.182, 5.571], [8.28, 0.438, 8.771], [1.679, 6.861, 12.373], [4.138, 5.215, 8.234], [7.196, 8.347, 5.96], [0.739, 2.58, 10.801], [7.431, 8.164, 11.825], [0.482, 10.425, 10.18], [10.269, 1.313, 10.657], [1.539, 9.396, 9.471], [8.634, 1.17, 16.55], [1.435, 9.415, 7.811], [3.192, 10.084, 5.923], [8.231, 4.339, 5.271], [9.495, 1.234, 12.092], [5.116, 2.912, 7.697], [6.744, 0.899, 8.486], [8.276, 6.677, 9.814], [7.1, 5.345, 5.953], [7.702, 2.66, 6.998], [7.386, 6.855, 8.456], [2.951, 9.85, 10.104], [7.171, 6.848, 5.272], [1.659, 3.738, 10.169], [4.816, 5.87, 9.523], [4.023, 2.435, 11.499], [7.593, 2.995, 11.46], [4.431, 10.368, 9.763], [8.141, 6.737, 11.454], [7.039, 9.544, 11.081], [1.708, 10.411, 6.555], [7.702, 8.119, 7.489], [9.097, 1.572, 5.182], [7.339, 3.187, 15.144], [4.875, 6.025, 17.308], [4.488, 10.1, 8.152], [6.295, 1.896, 7.295], [1.358, 7.849, 9.921], [10.405, 9.487, 17.423], [5.653, 8.899, 5.978], [4.717, 10.113, 6.543], [10.487, 3.394, 6.485], [1.235, 5.266, 10.445], [2.023, 6.645, 10.795], [3.635, 6.496, 10.464], [4.754, 5.958, 24.818], [1.182, 6.096, 21.15], [5.225, 6.099, 19.431], [6.193, 9.461, 23.291], [0.06, 2.286, 19.326], [8.87, 2.758, 20.364], [0.652, 2.449, 14.809], [7.794, 0.724, 20.652], [2.655, 7.759, 20.731], [7.634, 2.039, 13.935], [6.476, 2.414, 21.194], [9.26, 7.742, 19.059], [2.313, 5.96, 24.766], [0.943, 2.46, 23.286], [10.005, 9.46, 24.817], [5.078, 0.711, 23.0], [3.748, 5.876, 20.859], [3.594, 10.498, 16.627], [6.534, 0.571, 19.125], [10.327, 7.71, 23.003], [5.272, 9.44, 19.313], [5.08, 7.709, 23.004], [6.489, 7.681, 19.185], [10.329, 4.211, 23.002], [10.427, 9.47, 19.463], [2.313, 2.46, 24.759], [1.371, 7.667, 19.115], [8.859, 4.209, 24.395], [6.196, 2.46, 23.296], [7.52, 4.167, 20.74], [10.005, 5.96, 24.817], [7.869, 7.706, 20.671], [6.485, 9.439, 21.115], [5.079, 4.209, 23.003], [2.354, 0.708, 22.804], [0.732, 4.207, 19.509], [0.944, 5.961, 23.291], [2.313, 9.464, 24.764], [3.607, 4.208, 24.392], [7.564, 2.463, 24.773], [7.607, 4.206, 22.81], [3.604, 1.996, 16.812], [2.413, 4.226, 20.684], [0.017, 6.105, 19.395], [7.606, 0.715, 22.811], [3.574, 2.633, 20.262], [7.606, 7.71, 22.81], [4.754, 9.459, 24.815], [3.607, 0.708, 24.389], [8.976, 9.418, 20.948], [6.193, 5.959, 23.293], [1.213, 2.365, 21.158], [3.608, 7.708, 24.393], [7.563, 9.463, 24.764], [8.87, 5.752, 20.528], [2.357, 4.212, 22.805], [2.74, 8.134, 16.457], [8.858, 7.709, 24.393], [10.007, 2.458, 24.815], [10.327, 0.709, 22.999], [6.386, 2.387, 16.187], [2.929, 5.098, 18.599], [4.754, 2.457, 24.818], [0.238, 2.708, 17.335], [1.256, 9.409, 21.115], [2.694, 0.722, 20.589], [7.564, 5.961, 24.766], [3.813, 9.469, 20.896], [8.795, 3.84, 15.488], [2.356, 7.71, 22.809], [0.944, 9.46, 23.29], [8.859, 0.709, 24.394], [3.306, 1.84, 12.773], [7.216, 8.131, 15.168], [1.292, 0.647, 19.168], [4.61, 0.412, 14.993], [2.74, 6.507, 17.309], [6.302, 4.324, 14.623], [2.323, 4.736, 15.797], [3.907, 7.71, 19.027], [9.406, 7.802, 16.225], [6.285, 4.388, 19.15], [4.082, 2.753, 14.689], [1.697, 0.122, 15.784], [0.378, 5.882, 17.314], [6.164, 6.394, 15.528], [10.392, 0.712, 16.11], [0.38, 4.205, 15.595], [6.428, 6.029, 21.186], [3.824, 0.328, 18.811], [7.621, 6.02, 16.602], [6.825, 10.404, 15.435], [5.336, 9.542, 17.194], [4.654, 6.703, 14.603], [7.191, 5.534, 12.068], [9.288, 0.654, 19.235], [5.206, 2.392, 18.445], [9.397, 9.821, 14.992]]}, "structure_after_r2SCAN": {"cell_angstrom": [10.5, 10.5, 30.0], "elements": "Si O O O O O O O O O Si O Si O O Si Si Si O O O O Si O O O O O Si O O Si O O O Si Si O O O O O O O O Si O Si O O Si Si Si O Si Si Si Si O O Si O O Si O O O Si O O Si O O O Hf Hf Hf O O Hf Hf O O O O Hf O O O Hf O O Hf O O O Hf O O Hf Hf Hf O Hf O O O O Hf O Hf O O O Hf Hf O O O O Hf O Hf O Hf O O O O Hf O O O O O O O Hf O O O O Hf Hf O O O O U O O O La O La O O U U U O O O La O O O O La O", "tags": "10111111100010110000100100100100111111000100100010111111100011001100011121121111111122221112121212122121122122222111212221212212122211211121122211111111111111111111111111", "positions_angstrom": [[6.499, 4.155, 11.472], [1.604, 3.578, 8.592], [9.133, 1.594, 9.532], [3.193, 3.539, 10.662], [9.592, 6.58, 12.162], [8.101, 9.712, 9.82], [7.121, 0.302, 12.073], [5.809, 4.698, 10.116], [5.541, 9.437, 10.51], [5.848, 6.997, 8.955], [1.526, 3.075, 7.059], [8.261, 9.441, 5.328], [8.017, 1.664, 12.293], [1.726, 1.472, 6.994], [0.538, 4.526, 13.271], [0.402, 6.131, 13.046], [8.939, 3.014, 5.974], [4.393, 4.19, 7.001], [9.164, 0.213, 7.451], [5.529, 4.785, 5.943], [4.603, 1.373, 10.321], [5.599, 0.946, 6.156], [9.341, 0.075, 5.833], [0.273, 6.524, 14.61], [7.541, 5.536, 7.512], [2.897, 3.779, 6.395], [5.266, 3.34, 12.18], [0.413, 10.182, 5.571], [8.28, 0.438, 8.771], [1.71, 6.829, 12.345], [4.138, 5.215, 8.234], [7.196, 8.347, 5.96], [0.779, 2.55, 10.779], [7.459, 8.143, 11.8], [0.489, 10.396, 10.152], [10.307, 1.291, 10.62], [1.557, 9.378, 9.46], [8.866, 0.996, 16.302], [1.435, 9.415, 7.811], [3.192, 10.084, 5.923], [8.231, 4.339, 5.271], [9.539, 1.191, 12.05], [5.116, 2.912, 7.697], [6.744, 0.899, 8.486], [8.296, 6.663, 9.798], [7.1, 5.345, 5.953], [7.702, 2.66, 6.998], [7.386, 6.855, 8.456], [2.959, 9.846, 10.103], [7.171, 6.848, 5.272], [1.681, 3.726, 10.165], [4.833, 5.857, 9.516], [4.052, 2.418, 11.453], [7.629, 2.975, 11.404], [4.441, 10.353, 9.759], [8.168, 6.717, 11.434], [7.051, 9.517, 11.051], [1.708, 10.411, 6.555], [7.702, 8.119, 7.489], [9.097, 1.572, 5.182], [7.496, 3.112, 15.077], [5.065, 5.869, 17.08], [4.488, 10.1, 8.152], [6.295, 1.896, 7.295], [1.389, 7.829, 9.897], [10.675, 9.312, 17.217], [5.653, 8.899, 5.978], [4.717, 10.113, 6.543], [10.487, 3.394, 6.485], [1.256, 5.256, 10.424], [2.055, 6.63, 10.77], [3.665, 6.481, 10.465], [5.037, 5.745, 24.6], [1.452, 5.888, 20.941], [5.491, 5.902, 19.227], [6.476, 9.248, 23.073], [0.327, 2.088, 19.121], [9.126, 2.572, 20.12], [0.808, 2.34, 14.613], [8.063, 0.517, 20.433], [2.93, 7.554, 20.519], [7.748, 1.991, 13.858], [6.746, 2.199, 20.958], [9.531, 7.54, 18.855], [2.595, 5.747, 24.549], [1.225, 2.247, 23.068], [10.288, 9.247, 24.6], [5.361, 0.498, 22.782], [4.017, 5.663, 20.653], [3.822, 10.323, 16.441], [6.814, 0.331, 18.903], [10.61, 7.497, 22.785], [5.535, 9.221, 19.098], [5.362, 7.496, 22.786], [6.757, 7.472, 18.962], [10.611, 3.998, 22.784], [10.698, 9.275, 19.259], [2.595, 2.248, 24.541], [1.64, 7.438, 18.895], [9.141, 3.996, 24.177], [6.478, 2.247, 23.078], [7.777, 3.962, 20.523], [10.288, 5.746, 24.6], [8.13, 7.51, 20.457], [6.756, 9.223, 20.895], [5.361, 3.996, 22.786], [2.637, 0.495, 22.586], [1.004, 3.998, 19.308], [1.226, 5.748, 23.074], [2.595, 9.251, 24.546], [3.889, 3.995, 24.174], [7.846, 2.25, 24.556], [7.889, 3.992, 22.593], [3.803, 1.816, 16.697], [2.685, 4.02, 20.479], [0.278, 5.882, 19.226], [7.889, 0.502, 22.593], [3.833, 2.418, 20.09], [7.888, 7.497, 22.592], [5.036, 9.246, 24.597], [3.889, 0.495, 24.171], [9.247, 9.213, 20.737], [6.475, 5.746, 23.076], [1.468, 2.148, 20.943], [3.89, 7.495, 24.175], [7.846, 9.25, 24.546], [9.124, 5.545, 20.32], [2.639, 3.998, 22.587], [2.941, 7.98, 16.302], [9.14, 7.496, 24.176], [10.289, 2.246, 24.597], [10.61, 0.496, 22.782], [6.586, 2.281, 16.117], [3.174, 4.93, 18.398], [5.036, 2.244, 24.6], [0.471, 2.524, 17.111], [1.533, 9.203, 20.892], [2.952, 0.507, 20.385], [7.846, 5.748, 24.548], [4.088, 9.256, 20.697], [8.946, 3.763, 15.42], [2.638, 7.496, 22.591], [1.226, 9.247, 23.072], [9.142, 0.496, 24.176], [3.343, 1.804, 12.717], [7.436, 8.001, 14.914], [1.56, 0.449, 18.946], [4.832, 0.31, 14.83], [2.946, 6.324, 17.102], [6.456, 4.233, 14.522], [2.512, 4.574, 15.595], [4.171, 7.507, 18.822], [9.541, 7.634, 16.151], [6.528, 4.197, 18.933], [4.224, 2.654, 14.618], [1.969, -0.021, 15.548], [0.609, 5.662, 17.134], [6.297, 6.334, 15.329], [10.64, 0.524, 15.885], [0.536, 4.07, 15.418], [6.69, 5.829, 20.965], [4.086, 0.104, 18.613], [7.731, 5.953, 16.436], [7.043, 10.285, 15.219], [5.577, 9.323, 16.952], [4.75, 6.598, 14.435], [7.213, 5.515, 12.048], [9.561, 0.454, 19.029], [5.477, 2.171, 18.309], [9.665, 9.647, 14.79]]}, "run_times": ["melt and quench of 2 cells with the learned potential PET-MAD, 64 runs (170 atoms): 2,102 to 7,234 s each on 4 vCPUs (AMD EPYC, Intel Xeon).", "r²SCAN relaxation, 128 runs (170 atoms): 391 to 4,549 s each on 16 vCPUs (AMD EPYC, Intel Xeon).", "HSE06 single point, 4 runs (170 atoms): 601 to 2,364 s each on 16 vCPUs (AMD EPYC, Intel Xeon)."]}